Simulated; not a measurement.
{"series": "A radical breaks one of a surface atom's bonds (the etchant: CF₃; the surface: α-cristobalite SiO₂(101) with 4.9 F per nm²; the site: 1; the bond: to *O (a back bond); the atom's end groups: F₃; the atom's bonds to the solid: 1; the earlier steps: 2 × HF)", "what_changes": "the atom that the radical attacks", "about": "These values are gathered from the members' own records, and the series may have further members that aren't given here. A pair of members is compared in the methods that have both. The methods disagree on it if two put it in opposite orders, each by more than any stated margin, and it's otherwise too close to tell if one is within that margin. Signs are counted likewise. A percentage is null where the mean size is within the margin. Agreement between methods doesn't show that they're right.", "quantities": [{"quantity": "the adsorption energy, in eV", "methods_and_checks": [{"for": ["its neighbour"], "about": "Plane-wave PAW DFT on slabs in VASP 6.6.1, with no zero-point terms. A learned potential proposed the structures, r²SCAN+rVV10 converged them, and any other method is a single point on those. For five abstractions of H from silanes and germane by H or Br atoms in the gas, whose measured activation energies are 0.03 to 0.22 eV, r²SCAN+rVV10 and HSE06-D3(BJ) gave no barrier, and CCSD(T) on r²SCAN+rVV10's paths was 67% too low, so all missed our mark. The highest step of one atom's removal didn't predict the measured activation energies of eight whole etches of Si and SiO₂, and missed our mark. Three of those, all by halogens or their atoms, had a stage for which no path to a stable product was found, and the other five were off by 0.8 eV on average (about 80%). These checks, and any counts of repeated searches, are from calculations in our DFT code, another code. The quickest 26 of 28 steps that were searched afresh in both codes had the same sort of outcome, though in one a search found only a part of the path. Their r²SCAN+rVV10 barriers and other energies differed by a mean 0.018 eV (under 2%), and by at most 0.05 eV but for two reaction energies (0.13 and 0.28 eV), whose searches probably found different products. The other 2 weren't compared. RPBE has no dispersion term, so can put a state that dispersion binds, as it does a large adsorbed molecule, far too high. The methods' agreement is therefore also counted without it."}, {"for": ["the reacting one"], "about": "Plane-wave PAW DFT on slabs in VASP 6.6.1, with no zero-point terms. A learned potential proposed the structures, r²SCAN+rVV10 converged them, and any other method is a single point on those. For five abstractions of H from silanes and germane by H or Br atoms in the gas, whose measured activation energies are 0.03 to 0.22 eV, r²SCAN+rVV10 and HSE06-D3(BJ) gave no barrier, and CCSD(T) on r²SCAN+rVV10's paths was 67% too low, so all missed our mark. The highest step of one atom's removal didn't predict the measured activation energies of eight whole etches of Si and SiO₂, and missed our mark. Three of those, all by halogens or their atoms, had a stage for which no path to a stable product was found, and the other five were off by 0.8 eV on average (about 80%). These checks, and any counts of repeated searches, are from calculations in our DFT code, another code. The quickest 26 of 28 steps that were searched afresh in both codes had the same sort of outcome, though in one a search found only a part of the path. Their r²SCAN+rVV10 barriers and other energies differed by a mean 0.018 eV (under 2%), and by at most 0.05 eV but for two reaction energies (0.13 and 0.28 eV), whose searches probably found different products. The other 2 weren't compared. RPBE has no dispersion term, so can put a state that dispersion binds, as it does a large adsorbed molecule, far too high. The methods' agreement is therefore also counted without it. A value “on a cluster” is a hybrid's on the slab, corrected to the named method on a cluster that is cut from it, and so isn't independent of that hybrid's."}], "members": [{"member": "its neighbour", "note": "Its own record lists a doubt.", "r²SCAN+rVV10": -0.2, "HSE06-D3(BJ)": -0.12, "rev-vdW-DF2": -0.14, "RPBE": 0.15}, {"member": "the reacting one", "note": "Its own record lists a doubt.", "r²SCAN+rVV10": -0.18, "HSE06-D3(BJ)": -0.1, "rev-vdW-DF2": -0.1, "RPBE": 0.15, "ωB97M-V on a cluster": -0.11}], "agreement": {"margin": 0.03, "all methods but RPBE and ωB97M-V on a cluster": {"on_each_member's_sign": {"agree": 2, "disagree": 0}, "on_each_pair's_order": {"agree": 0, "disagree": 0, "too_close_to_tell": 1}}, "all methods": {"on_each_member's_sign": {"agree": 0, "disagree": 2}, "on_each_pair's_order": {"agree": 0, "disagree": 0, "too_close_to_tell": 1}}, "HSE06-D3(BJ) against r²SCAN+rVV10": {"on_each_member's_sign": {"agree": 2, "disagree": 0}, "on_each_pair's_order": {"agree": 0, "disagree": 0, "too_close_to_tell": 1}, "mean_difference": 0.08, "mean_absolute_difference_as_percent_of_the_mean_size": 42.1, "mean_absolute_difference_in_changes_between_members_as_percent_of_their_mean_size": null}, "rev-vdW-DF2 against r²SCAN+rVV10": {"on_each_member's_sign": {"agree": 2, "disagree": 0}, "on_each_pair's_order": {"agree": 0, "disagree": 0, "too_close_to_tell": 1}, "mean_difference": 0.07, "mean_absolute_difference_as_percent_of_the_mean_size": 36.8, "mean_absolute_difference_in_changes_between_members_as_percent_of_their_mean_size": null}, "RPBE against r²SCAN+rVV10": {"on_each_member's_sign": {"agree": 0, "disagree": 2}, "on_each_pair's_order": {"agree": 0, "disagree": 0, "too_close_to_tell": 1}, "mean_difference": 0.34, "mean_absolute_difference_as_percent_of_the_mean_size": 178.9, "mean_absolute_difference_in_changes_between_members_as_percent_of_their_mean_size": null}}}, {"quantity": "the reaction energy, in eV", "methods_and_checks": [{"for": ["its neighbour"], "about": "Plane-wave PAW DFT on slabs in VASP 6.6.1, with no zero-point terms. A learned potential proposed the structures, r²SCAN+rVV10 converged them, and any other method is a single point on those. For five abstractions of H from silanes and germane by H or Br atoms in the gas, whose measured activation energies are 0.03 to 0.22 eV, r²SCAN+rVV10 and HSE06-D3(BJ) gave no barrier, and CCSD(T) on r²SCAN+rVV10's paths was 67% too low, so all missed our mark. The highest step of one atom's removal didn't predict the measured activation energies of eight whole etches of Si and SiO₂, and missed our mark. Three of those, all by halogens or their atoms, had a stage for which no path to a stable product was found, and the other five were off by 0.8 eV on average (about 80%). These checks, and any counts of repeated searches, are from calculations in our DFT code, another code. The quickest 26 of 28 steps that were searched afresh in both codes had the same sort of outcome, though in one a search found only a part of the path. Their r²SCAN+rVV10 barriers and other energies differed by a mean 0.018 eV (under 2%), and by at most 0.05 eV but for two reaction energies (0.13 and 0.28 eV), whose searches probably found different products. The other 2 weren't compared. RPBE has no dispersion term, so can put a state that dispersion binds, as it does a large adsorbed molecule, far too high. The methods' agreement is therefore also counted without it."}, {"for": ["the reacting one"], "about": "Plane-wave PAW DFT on slabs in VASP 6.6.1, with no zero-point terms. A learned potential proposed the structures, r²SCAN+rVV10 converged them, and any other method is a single point on those. For five abstractions of H from silanes and germane by H or Br atoms in the gas, whose measured activation energies are 0.03 to 0.22 eV, r²SCAN+rVV10 and HSE06-D3(BJ) gave no barrier, and CCSD(T) on r²SCAN+rVV10's paths was 67% too low, so all missed our mark. The highest step of one atom's removal didn't predict the measured activation energies of eight whole etches of Si and SiO₂, and missed our mark. Three of those, all by halogens or their atoms, had a stage for which no path to a stable product was found, and the other five were off by 0.8 eV on average (about 80%). These checks, and any counts of repeated searches, are from calculations in our DFT code, another code. The quickest 26 of 28 steps that were searched afresh in both codes had the same sort of outcome, though in one a search found only a part of the path. Their r²SCAN+rVV10 barriers and other energies differed by a mean 0.018 eV (under 2%), and by at most 0.05 eV but for two reaction energies (0.13 and 0.28 eV), whose searches probably found different products. The other 2 weren't compared. RPBE has no dispersion term, so can put a state that dispersion binds, as it does a large adsorbed molecule, far too high. The methods' agreement is therefore also counted without it. A value “on a cluster” is a hybrid's on the slab, corrected to the named method on a cluster that is cut from it, and so isn't independent of that hybrid's."}], "members": [{"member": "its neighbour", "note": "Its own record lists a doubt.", "r²SCAN+rVV10": 1.39, "HSE06-D3(BJ)": 1.38, "rev-vdW-DF2": 1.17, "RPBE": 1.18}, {"member": "the reacting one", "note": "Its own record lists a doubt.", "r²SCAN+rVV10": 2.65, "HSE06-D3(BJ)": 2.67, "rev-vdW-DF2": 2.35, "RPBE": 1.91, "ωB97M-V on a cluster": 2.61}], "agreement": {"margin": 0.03, "all methods but RPBE and ωB97M-V on a cluster": {"on_each_member's_sign": {"agree": 2, "disagree": 0}, "on_each_pair's_order": {"agree": 1, "disagree": 0}}, "all methods": {"on_each_member's_sign": {"agree": 2, "disagree": 0}, "on_each_pair's_order": {"agree": 1, "disagree": 0}}, "HSE06-D3(BJ) against r²SCAN+rVV10": {"on_each_member's_sign": {"agree": 2, "disagree": 0}, "on_each_pair's_order": {"agree": 1, "disagree": 0}, "mean_difference": 0.005, "mean_absolute_difference_as_percent_of_the_mean_size": 0.7, "mean_absolute_difference_in_changes_between_members_as_percent_of_their_mean_size": 2.4}, "rev-vdW-DF2 against r²SCAN+rVV10": {"on_each_member's_sign": {"agree": 2, "disagree": 0}, "on_each_pair's_order": {"agree": 1, "disagree": 0}, "mean_difference": -0.26, "mean_absolute_difference_as_percent_of_the_mean_size": 12.9, "mean_absolute_difference_in_changes_between_members_as_percent_of_their_mean_size": 6.3}, "RPBE against r²SCAN+rVV10": {"on_each_member's_sign": {"agree": 2, "disagree": 0}, "on_each_pair's_order": {"agree": 1, "disagree": 0}, "mean_difference": -0.475, "mean_absolute_difference_as_percent_of_the_mean_size": 23.5, "mean_absolute_difference_in_changes_between_members_as_percent_of_their_mean_size": 42.1}}}]}